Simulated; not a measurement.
{"solid": "Zr2Si", "about": "A crystal that was calculated as a possible film or rival in conductors' atomic layer deposition. It may be unstable, or no solid at these temperatures. It was relaxed from a database's structure, with no shaking. No other forms were searched, so this needn't be the lowest or the usual one.", "method": "Plane-wave PAW DFT, with no Hubbard U or spin–orbit coupling. rev-vdW-DF2 made the structures, and the other functionals are single points on those. Each energy had a search for lower electronic states, and is extrapolated to no smearing. optB88-vdW is close kin to rev-vdW-DF2, so their agreement shows little, and RPBE has no dispersion, which leaves layered and molecular crystals strained or unbound. Every functional's thermal terms come from rev-vdW-DF2's harmonic phonons (by phonopy), at a fixed volume, with no electronic, magnetic or configurational entropy. Melting, sublimation and other changes of phase are ignored.", "lab_check": "Against 26 measured enthalpies of formation of silicides and aluminides, the mean absolute error was 0.032 eV an atom (5.9% of the mean size) in rev-vdW-DF2, 0.046 (8.6%) in r²SCAN+rVV10, 0.049 (9.1%) in optB88-vdW and 0.026 (4.8%) in RPBE. In rev-vdW-DF2, 226 differences between them of over 0.1 eV an atom (0.29 on average) were 15% off, and 100% had the right sign. So rev-vdW-DF2 met our pass mark (0.07 eV an atom and 15%, with differences under 50% off and 85% right in sign). Other solids weren't checked.", "formation_in_eV_an_atom": {"from": "solid Zr and solid Si", "static_energy": {"rev-vdW-DF2": -0.782, "r²SCAN+rVV10": -0.855, "optB88-vdW": -0.733, "RPBE": -0.774}, "agreement_on_that": "The methods agree on the sign, and range over 0.12 eV an atom, or 16% of their mean.", "enthalpy_at_298_K": {"rev-vdW-DF2": -0.783, "r²SCAN+rVV10": -0.855, "optB88-vdW": -0.734, "RPBE": -0.774}, "free_energy_at_200_°C": {"rev-vdW-DF2": -0.758, "r²SCAN+rVV10": -0.831, "optB88-vdW": -0.709, "RPBE": -0.75}, "free_energy_at_300_°C": {"rev-vdW-DF2": -0.753, "r²SCAN+rVV10": -0.825, "optB88-vdW": -0.704, "RPBE": -0.745}, "free_energy_at_400_°C": {"rev-vdW-DF2": -0.748, "r²SCAN+rVV10": -0.82, "optB88-vdW": -0.699, "RPBE": -0.739}}, "in_rev-vdW-DF2": {"space_group": "I4/mcm (140)", "volume_in_Å³_an_atom": 19.21, "shortest_distances_in_Å": {"Si–Si": 2.649, "Si–Zr": 2.817, "Zr–Zr": 2.94}, "structure": {"cell": {"a_Å": 5.364, "b_Å": 5.364, "c_Å": 5.364, "alpha": 104.117, "beta": 104.117, "gamma": 120.81}, "fractional_positions": "Zr 0.6576 0.1576 0.8151; Zr 0.1576 0.3424 0.5000; Zr 0.8424 0.6576 0.5000; Zr 0.3424 0.8424 0.1849; Si 0.2500 0.2500 0.0000; Si 0.7500 0.7500 0.0000"}, "phonons": {"atoms_in_the_supercell": 24, "highest_in_cm⁻¹_with_no_LO–TO_splitting": 336, "zero_point_energy_in_eV_an_atom": 0.039, "entropy_at_298_K_in_J/K_a_mole_of_formula_units": 83.2}}, "run_times": ["rev-vdW-DF2 relaxation of a crystal (6 atoms): 9 s on 16 vCPUs (AMD EPYC).", "rev-vdW-DF2 single point, with a search for lower electronic states (6 atoms): 22 s on 16 vCPUs (AMD EPYC).", "r²SCAN+rVV10 single point, with a search for lower electronic states (6 atoms): 132 s on 16 vCPUs (Intel Xeon).", "optB88-vdW single point, with a search for lower electronic states (6 atoms): 47 s on 16 vCPUs (AMD EPYC).", "RPBE single point, with a search for lower electronic states (6 atoms): 23 s on 16 vCPUs (Intel Xeon).", "rev-vdW-DF2 forces for phonopy's finite displacements, in the DFT code (24 atoms): 91 s on 16 vCPUs (Intel Xeon)."]}